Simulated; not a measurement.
{"formula": "AsP3", "space_group": "Cm", "property": "band gap", "method": {"name": "HSE06, without phonons or spin–orbit coupling, but for the values that name the coupling", "program": "dft"}, "notes": ["HSE06's band edges were sought on its k-mesh, at points where the ground state's bands lie at or near their edges, and where its own levels pointed to a narrower gap. So a place that symmetry doesn't fix is usually taken from those bands, and is only rough.", "The change that spin–orbit coupling makes to the gap is from HSE06 made self-consistent with it.", "Coordinates of k are in the reciprocal axes of the conventional cell."], "values": {"band_gap_eV": 0.56, "gap_type": "indirect", "valence_top_at": "zone-boundary point k = (1, 0, 0)", "conduction_bottom_at": "near k = (0.52, 0, 0.26)", "least_direct_gap_eV": 0.76, "least_direct_gap_at": "near k = (0.71, 0, 0.22)", "band_gap_with_spin_orbit_eV": 0.55, "least_direct_gap_with_spin_orbit_eV": 0.74}, "structure": {"cell": {"a": 10.968, "b": 3.35, "c": 5.803, "beta": 121.93}, "sites": [["As", "2a", 0, 0, 0], ["P", "2a", 0.1423, 0, 0.8021], ["P", "2a", 0.5143, 0, 0.5098], ["P", "2a", 0.6437, 0, 0.3128]], "relaxed_in": "r²SCAN+rVV10", "starting_structure": "a calculated one from the Alexandria database"}, "ground_state": {"method": "r²SCAN+rVV10", "program": "dft", "energy_above_hull_meV_per_atom": 61, "band_gap_eV": 0.14, "magnetic_order": "none"}, "notes_on_the_results": {"on_the_method": {"known_error": "In our tests on 27 semiconductors to which it gave under 1 eV, HSE06 missed the measured gap by 0.2 eV on average."}}, "run_times": {"this_property": ["HSE06 single point with band energies, 3 runs (4 atoms, 189 k-points): from 59 s (bands at 5 k-points) to 2.8 min (bands at 10 k-points) on 16 vCPUs, summing to 5.8 min.", "r²SCAN+SOC single point with band energies (4 atoms, 135 k-points, with a search for the band edges): 40 s on 16 vCPUs (Intel Xeon).", "HSE06+SOC single point with band energies, 3 runs (4 atoms, 189 k-points): from 4.4 min (bands at 3 k-points) to 7.3 min (bands at 11 k-points) on 16 vCPUs (AMD EPYC), summing to 19 min.", "r²SCAN single point, 2 runs (4 atoms): 3 s (108 k-points) and 7 s (432 k-points) on 4 vCPUs (Intel Xeon).", "r²SCAN single point with band energies, 5 runs (4 atoms, 270 k-points): from 5 s (bands at 20 k-points) to 15 s (bands at 387 k-points) on 4 vCPUs (Intel Xeon), summing to 37 s.", "Together these used 6.8 vCPU-hours."]}}